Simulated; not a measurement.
{"material": "amorphous Si₄₆N₂₈H₁₄B₁₂ at 2.479 g/cm³", "family": "covalent amorphous films", "design": {"base": "Si", "second": "H", "second_percent": 14, "third": "B", "third_percent": 12, "fourth": "N", "fourth_percent": 28, "packing": 96}, "nominal_atomic_percent": {"B": 12.0, "H": 14.0, "N": 28.0, "Si": 46.0}, "method": "One cell of this glass, which learned potentials quenched from the melt and DFT then relaxed. One cell's values scatter about the glass's. Springs hindered gas molecules from forming while it was hot, and where there is Si they also hinder any O from bonding to C or H. The density is an input. So fast a quench leaves far more dangling bonds than a real film has, and the composition may really crystallise or unmix. VASP then calculated the cells in r²SCAN+rVV10 at one k-point, without spin. A cell counts as relaxed if no force is over 0.15 eV/Å. A learned potential proposes how the ions follow a strain or a field, and directions in which it slides are pinned. That can leave one cell's modulus a fifth too high. The moduli are Voigt's averages, an upper bound. Neighbours are counted within 0.4 Å of the sum of their covalent radii but not across four-membered rings, and their means are over the atoms other than hydrogen. The mean bond length averages each kind of bond's median, and leaves out bonds to hydrogen. The formation energy is from the elements' crystals and molecules, whose runs had their own cutoff and k-meshes, with no correction. The electrons' responses are plain r²SCAN's. The spectrum is of independent electrons on a finer mesh, with the empty bands raised by HSE06's shift. The index is at 633 nm, from ε∞ in a finite field, with that spectrum's dispersion. A defect's absorption can pull a cell's index below √ε∞.", "check_against_measurements": {"summary": "Against measurements on deposited films, at their measured densities, this method's mean error, and its root-mean-square error in a change, were: Young's modulus 15% high and 31% (9 cases, and 4 with no value); index 31% high and 76% (10 cases, and 7 with no value); dielectric constant κ 4% low and 23% (13 cases, and 1 with no value). Over amorphous materials of all sorts, they were 1% high and 2% for 50 bond lengths, and 1% high and 13% for 53 coordination numbers. The index did no better than predicting no change. No formation energy or thermal conductivity was compared.", "properties": {"Young's modulus": {"bar": "missed, with an error in a change of 31%, against a bar of 22% and 143% for predicting no change", "least_change_taken_as_resolved": "37%"}, "dielectric constant κ": {"bar": "missed, with an error in a change of 23%, against a bar of 15% and 40% for predicting no change", "least_change_taken_as_resolved": "27%"}, "mean bond length": {"bar": "missed, with an error in a change of 2.7% among films, against a bar of 2% and 22% for predicting no change", "least_change_taken_as_resolved": "4%"}, "mean coordination number": {"bar": "missed, with an error in a change of 13% (15% among films), against a bar of 10% and 69% for predicting no change", "least_change_taken_as_resolved": "17%"}}, "failed": {"refractive index": "an error in a change of 76%, against a bar of 3.5% and 18% for predicting no change"}}, "atoms_in_the_cell": {"B": 13, "H": 16, "N": 31, "Si": 51}, "density_g_per_cm3": 2.479, "youngs_modulus_gpa": 146.997, "mean_coordination": 3.537, "mean_bond_length_angstrom": 1.913, "formation_energy_ev_per_atom": -0.403, "pressure_gpa": 3.563, "bulk_modulus_gpa": 103.189, "shear_modulus_gpa": 58.213, "failures": [], "structure_from_the_learned_potential": {"cubic_cell_side_angstrom": 11.066, "positions_angstrom": {"B": [[7.696, 7.919, 4.358], [8.339, 8.265, 6.771], [3.553, 8.148, 3.286], [9.547, 1.426, 9.005], [6.211, 7.055, 6.163], [9.907, 8.804, 5.067], [5.991, 7.702, 10.465], [5.204, 8.265, 8.09], [0.83, 1.172, 6.146], [3.866, 6.17, 5.514], [9.383, 8.698, 2.65], [5.343, 7.249, 3.887], [7.619, 5.717, 10.969]], "H": [[7.906, 9.579, 10.377], [4.55, 2.202, 10.818], [3.064, 2.996, 10.515], [4.276, 10.079, 2.058], [6.77, 10.162, 5.692], [4.167, 2.765, 1.744], [9.002, 1.912, 0.448], [10.147, 9.657, 0.067], [7.082, 0.548, 9.794], [5.124, 9.491, 4.07], [1.554, 3.863, 4.576], [9.073, 5.988, 2.916], [4.636, 5.618, 9.209], [6.797, 10.01, 8.147], [3.351, 5.164, 5.158], [1.693, 4.061, 6.902]], "N": [[5.356, 6.339, 5.177], [1.473, 8.615, 7.578], [10.546, 4.39, 8.486], [0.261, 8.709, 4.901], [3.133, 7.243, 6.084], [4.618, 9.327, 7.262], [9.185, 0.049, 8.511], [2.377, 8.882, 2.935], [8.968, 8.487, 4.006], [4.594, 8.661, 4.338], [10.865, 1.697, 9.423], [8.328, 7.869, 8.148], [10.663, 9.384, 2.448], [7.405, 7.726, 5.769], [0.495, 6.822, 2.716], [6.043, 8.237, 0.742], [2.598, 10.102, 5.581], [8.689, 8.162, 1.519], [7.842, 5.01, 7.957], [8.723, 4.877, 10.571], [5.844, 7.075, 7.546], [5.197, 8.425, 9.506], [6.715, 7.554, 3.392], [0.201, 10.957, 6.539], [8.698, 0.792, 5.894], [11.004, 2.332, 5.981], [6.851, 6.565, 10.071], [4.163, 6.911, 2.979], [7.206, 5.783, 1.283], [9.357, 9.18, 6.365], [8.57, 2.502, 8.996]], "Si": [[6.913, 2.069, 9.22], [10.434, 5.735, 3.448], [10.973, 5.985, 7.823], [1.102, 9.542, 6.175], [7.153, 7.411, 1.759], [5.396, 9.855, 0.947], [7.8, 10.368, 9.138], [10.629, 10.642, 1.31], [3.186, 3.397, 2.691], [4.215, 9.808, 10.057], [4.513, 3.433, 6.601], [8.861, 2.703, 3.315], [2.67, 10.615, 2.619], [9.903, 7.756, 8.989], [2.577, 3.357, 9.154], [6.538, 0.689, 1.617], [4.264, 10.959, 8.024], [1.295, 2.157, 2.246], [2.417, 1.369, 7.79], [1.064, 0.473, 9.404], [0.402, 6.529, 0.946], [2.21, 8.881, 10.844], [0.338, 3.388, 9.661], [6.719, 3.545, 3.365], [5.927, 1.412, 3.758], [2.059, 6.96, 7.487], [10.275, 4.528, 0.35], [0.702, 3.867, 5.807], [2.565, 6.563, 0.131], [5.945, 4.585, 1.479], [10.162, 5.547, 5.701], [7.215, 6.539, 8.421], [0.771, 8.426, 3.258], [10.666, 3.694, 2.435], [8.832, 1.051, 1.653], [6.1, 4.576, 5.301], [9.314, 2.364, 5.568], [3.163, 5.643, 9.135], [5.744, 1.575, 7.309], [1.625, 0.336, 0.681], [3.962, 2.278, 4.641], [7.003, 0.555, 5.629], [0.731, 9.181, 9.067], [8.182, 4.434, 6.285], [8.916, 4.204, 9.0], [9.867, 8.028, 0.198], [5.912, 2.534, 0.206], [3.829, 5.579, 1.881], [9.615, 10.794, 6.856], [2.336, 0.619, 4.757], [3.736, 8.89, 5.885]]}}, "structure_relaxed_by_dft": {"cubic_cell_side_angstrom": 11.066, "positions_angstrom": {"B": [[7.687, 7.91, 4.348], [8.32, 8.264, 6.758], [3.538, 8.231, 3.247], [9.55, 1.432, 9.003], [6.198, 7.054, 6.143], [9.902, 8.802, 5.054], [6.003, 7.68, 10.454], [5.214, 8.253, 8.079], [0.819, 1.161, 6.124], [3.854, 6.165, 5.47], [9.382, 8.666, 2.643], [5.316, 7.276, 3.873], [7.614, 5.695, 10.962]], "H": [[7.851, 9.569, 10.336], [4.549, 2.039, 10.779], [3.095, 3.106, 10.628], [4.438, 9.757, 2.121], [6.749, 10.163, 5.715], [4.262, 2.783, 1.77], [8.987, 1.901, 0.417], [10.129, 9.663, 0.009], [7.066, 0.573, 9.891], [5.136, 9.51, 4.102], [1.575, 3.923, 4.633], [9.098, 5.926, 2.972], [4.67, 5.586, 9.272], [6.77, 10.057, 8.109], [3.317, 5.187, 5.069], [1.704, 4.044, 6.966]], "N": [[5.341, 6.343, 5.147], [1.459, 8.602, 7.561], [10.567, 4.381, 8.507], [0.259, 8.722, 4.888], [3.116, 7.238, 6.064], [4.63, 9.334, 7.269], [9.153, 0.06, 8.523], [2.359, 8.986, 2.939], [8.969, 8.458, 3.998], [4.588, 8.681, 4.341], [10.86, 1.694, 9.444], [8.328, 7.857, 8.134], [10.641, 9.377, 2.423], [7.398, 7.718, 5.757], [0.516, 6.835, 2.707], [6.054, 8.213, 0.725], [2.606, 10.121, 5.622], [8.696, 8.122, 1.507], [7.856, 5.004, 7.944], [8.729, 4.871, 10.581], [5.831, 7.055, 7.525], [5.219, 8.409, 9.495], [6.7, 7.56, 3.38], [0.185, 10.956, 6.552], [8.698, 0.789, 5.892], [10.99, 2.342, 5.985], [6.853, 6.541, 10.062], [4.123, 6.964, 2.954], [7.186, 5.747, 1.276], [9.345, 9.172, 6.353], [8.571, 2.51, 9.0]], "Si": [[6.918, 2.08, 9.214], [10.492, 5.721, 3.461], [11.004, 5.965, 7.866], [1.091, 9.549, 6.169], [7.144, 7.387, 1.753], [5.384, 9.813, 0.967], [7.743, 10.414, 9.132], [10.628, 10.655, 1.307], [3.215, 3.387, 2.686], [4.204, 9.767, 10.056], [4.515, 3.517, 6.6], [8.874, 2.672, 3.293], [2.612, 10.783, 2.692], [9.877, 7.744, 8.989], [2.586, 3.334, 9.245], [6.51, 0.678, 1.633], [4.285, 10.976, 8.057], [1.342, 2.227, 1.963], [2.451, 1.387, 7.813], [1.068, 0.471, 9.391], [0.41, 6.538, 0.932], [2.176, 8.896, 10.857], [0.337, 3.377, 9.717], [6.735, 3.534, 3.345], [5.917, 1.411, 3.778], [2.082, 6.967, 7.493], [10.264, 4.54, 0.391], [0.724, 3.865, 5.859], [2.552, 6.571, 0.083], [5.893, 4.57, 1.468], [10.206, 5.578, 5.725], [7.21, 6.532, 8.41], [0.775, 8.455, 3.246], [10.695, 3.672, 2.456], [8.81, 1.035, 1.623], [6.12, 4.596, 5.275], [9.303, 2.372, 5.57], [3.199, 5.61, 9.106], [5.733, 1.614, 7.303], [1.646, 0.251, 0.632], [3.955, 2.307, 4.676], [6.997, 0.56, 5.652], [0.726, 9.178, 9.051], [8.201, 4.472, 6.263], [8.927, 4.21, 9.006], [9.87, 8.047, 0.196], [5.865, 2.509, 0.21], [3.782, 5.609, 1.881], [9.608, 10.785, 6.869], [2.364, 0.653, 4.845], [3.734, 8.892, 5.894]]}}, "run_times": ["melt and quenches on learned NEPs in LAMMPS, and an anneal on PET-MAD-S 1.6, 6 runs (108 to 111 atoms): 6,498 to 12,771 s each on 4 vCPUs (AMD EPYC).", "r²SCAN+rVV10 relaxation in VASP, 6 runs (108 to 111 atoms): 501 to 1,125 s each on 16 vCPUs (AMD EPYC).", "r²SCAN response to a field in VASP, 4 runs (108 to 111 atoms): 1,721 to 3,663 s each on 16 vCPUs (AMD EPYC).", "r²SCAN+rVV10 force constants in VASP, 3 runs (108 to 111 atoms): 567 to 1,353 s each on 16 vCPUs (AMD EPYC, Intel Xeon).", "r²SCAN+rVV10 elastic constants in VASP, 6 runs (108 to 111 atoms): 876 to 2,805 s each on 16 vCPUs (AMD EPYC, Intel Xeon).", "HSE06 levels in VASP, 4 runs (108 to 111 atoms): 67 to 151 s each on 16 vCPUs (AMD EPYC, Intel Xeon).", "r²SCAN optical spectrum in VASP, 4 runs (108 to 111 atoms): 343 to 633 s each on 16 vCPUs (AMD EPYC).", "r²SCAN+rVV10 force constants in VASP, with no result: 398 s on 16 vCPUs (AMD EPYC)."]}